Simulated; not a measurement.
{"formula": "SrCeO3", "space_group": "Pnma", "property": "band gap", "method": {"name": "HSE06, without phonons or spin–orbit coupling, but for the values that name the coupling", "program": "dft", "known_error": "In our three tests on gaps that end in an empty f level, HSE06 without spin–orbit coupling lay 0 to 1.1 eV above the measured optical gap."}, "notes": ["The change that spin–orbit coupling makes to the gap is from HSE06 made self-consistent with it."], "caution": "The crystal's structure or ground state is in some doubt; see the notes after the results.", "structure": {"cell": {"a": 6.172, "b": 8.599, "c": 6.008}, "sites": [["Sr", "4c", 0.0479, 0.25, 0.4864], ["Ce", "4a", 0, 0, 0], ["O", "4c", 0.4542, 0.25, 0.6083], ["O", "8d", 0.2015, 0.5585, 0.7009]], "relaxed_in": "r²SCAN", "starting_structure": "a calculated one from the Materials Project"}, "values": {"band_gap_eV": 4.22, "gap_type": "direct", "valence_top_at": "Γ", "conduction_bottom_at": "Γ", "least_direct_gap_eV": 4.22, "band_gap_with_spin_orbit_eV": 3.99, "least_direct_gap_with_spin_orbit_eV": 3.99}, "ground_state": {"method": "r²SCAN", "program": "dft", "energy_above_hull_meV_per_atom": 21, "band_gap_eV": 2.58, "magnetic_order": "none"}, "notes_on_the_results": {"notes": ["The remaining notes are on the crystal's structure and ground state.", "Learned potentials relaxed some other structures of this formula and put them higher, and DFT didn't calculate them, so one may still be lower."]}, "run_times": {"this_property": ["HSE06 single point with band energies, 2 runs (20 atoms): 2.1 min (3×3×3 k-mesh, bands at 7 k-points) and 3.1 min (36 k-points, bands at 6 k-points) on 16 vCPUs.", "r²SCAN+SOC single point with band energies (20 atoms, 24 k-points, with a search for the band edges over many further k-points): 7.1 min on 16 vCPUs (Intel Xeon).", "HSE06+SOC single point (20 atoms, 3×3×3 k-mesh): 8.4 min on 16 vCPUs (AMD EPYC).", "Together these used 5.5 vCPU-hours."]}}